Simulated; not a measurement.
{"material": "amorphous SiO₂/largely crystalline HfO₂ with an oxide layer of 50% In and 50% Na", "family": "dipole layers between amorphous silica and largely crystalline hafnia", "design": {"dopant": "Na", "codopant": "In", "share": 50}, "added_cations_1e14_per_cm2": {"In": 3.63, "Na": 3.63}, "method": "Learned potentials made this structure. NEP89 quenched the two films, and PET-MAD relaxed them, and then, with every mass set to 25 u, melted the middle of the stack at 5000 K, held it at 3200 K for 4.5 ps, cooled it to 1400 K in 9 ps and then to 100 K, and relaxed it. r²SCAN at 500 eV (PAW, Γ point, dipole correction) then relaxed it for up to 12 steps, towards 0.12 eV/Å. Atoms tagged 0 stayed where the potentials put them, and those tagged 2 moved as one body. The undoped stacks' and crystalline oxides' values were calculated beforehand in the DFT code, with the same PAW files. A threshold shift is the vacuum step of a blank, which is the same stack with a layer of HfO₂, less this stack's.", "check_against_measurements": "This method missed its check: for six elements, differences between mean shifts were 0.32 V off, where 0.25 was allowed and predicting no change gives 0.44. That supports a large change's direction, and not its size. The other quantities are unchecked. No measured shift was compared for In. No measured shift was compared for Na.", "limits": "There is no silicon channel, gate metal or fixed charge, and the layer was put at the interface by hand. The potentials have no explicit long-range electrostatics. PET-MAD's energies favour large dipoles more than r²SCAN's do, so it probably exaggerates differences between layers. The slab's free faces can set its gap. The melt's height is fixed by an assumed volume for each oxide, which the added thickness mostly repeats.", "note": "This is one small glass. Its step scatters from glass to glass by 0.6 to 1.2 V, depending on the layer, so only the mean of many is a prediction. A state's shares are as the DFT code divides it among the atoms, and another division would give other shares.", "zero_of_the_shifts": "The blank only adds HfO₂ to HfO₂, which should shift nothing, yet its vacuum step lies 0.26 ± 0.05 V from that of the stack with no layer, for an unknown cause. So the zero of these shifts is unsure by about that much, and those from the blank were mostly more negative than the measured ones.", "threshold_shift_of_all_cells_V": {"mean": -0.918, "standard_error": 0.085, "cells": 128, "mean_from_the_stack_with_no_layer": -0.653}, "r2SCAN": {"vacuum_step_hafnia_less_silica_eV": 1.353, "slab_gap_eV": 3.144, "highest_filled_state_shares": {"O": 0.95, "Si": 0.0, "Hf": 0.04, "Na": 0.01, "In": 0.01}, "lowest_empty_state_shares": {"O": 0.64, "Si": 0.23, "Hf": 0.01, "Na": 0.04, "In": 0.08}, "threshold_shift_V": -1.807, "largest_force_left_eV_per_angstrom": 0.082, "dopants": {"In": {"effective_coordination_number": 4.43, "oxygen_bond_angstrom": 2.094, "share_of_its_oxygens_on_Si": 0.33, "share_of_its_oxygens_on_Hf": 0.67}, "Na": {"effective_coordination_number": 4.46, "oxygen_bond_angstrom": 2.415, "share_of_its_oxygens_on_Si": 0.62, "share_of_its_oxygens_on_Hf": 0.43}}, "Si_O_Si_bridges": 45, "oxygens_on_one_Si": 7, "O_O_bonds": 0}, "structure_from_the_learned_potentials": {"cell_angstrom": [10.5, 10.5, 29.0], "elements": "O O Si Si Si O O O Si O O Si O O Si O Si O Si Si O O O O O Si O Si O O O O Si O Si Si O O Si O O O O Si O O O O O O Si O O Si O O O O O O Si O Si O Si Si O O O Si Si O O O O O O O Hf O O Hf O Hf O Hf Hf O Hf O Hf Hf O O Hf O O O Hf O O O O O O Hf O O Hf O O Hf O O Hf O Hf O Hf O Hf Hf Hf O Hf O Hf O O O Hf O O O O O O O O O Hf O O Hf O Na In O In O O In O O O Na O Na In Na", "tags": "1110001110011001101110100001111000000010001001111010111100111110101110002211112111212211122112112221222112211121111121111221221112121211221111121111111111111111", "positions_angstrom": [[4.151, 8.887, 10.214], [9.615, 1.582, 10.055], [1.13, 6.742, 11.325], [5.177, 0.056, 7.049], [10.236, 8.836, 7.435], [8.065, 0.122, 8.748], [4.056, 3.582, 13.315], [1.344, 0.109, 10.706], [6.162, 0.534, 12.799], [1.141, 4.42, 7.829], [4.697, 5.555, 5.869], [0.218, 4.345, 13.264], [7.6, 0.012, 13.317], [2.021, 5.082, 5.464], [1.091, 3.98, 6.262], [1.119, 8.317, 11.967], [4.204, 7.516, 11.189], [6.965, 6.523, 7.012], [9.354, 10.465, 9.766], [4.82, 4.938, 9.73], [1.194, 6.331, 9.658], [5.476, 10.496, 8.612], [8.09, 6.563, 9.449], [4.266, 1.364, 6.65], [8.49, 2.088, 7.02], [3.159, 6.142, 5.994], [2.283, 10.496, 5.679], [4.808, 10.387, 10.132], [1.018, 5.406, 12.347], [1.397, 2.668, 10.203], [5.057, 6.517, 10.134], [9.384, 10.019, 6.639], [2.674, 8.983, 6.192], [4.204, 9.258, 6.77], [2.622, 1.268, 6.662], [8.585, 3.684, 6.676], [8.774, 4.814, 7.856], [2.877, 6.382, 7.582], [2.138, 1.244, 9.862], [6.706, 0.15, 6.443], [2.934, 7.616, 5.31], [1.292, 8.655, 7.024], [0.432, 0.006, 13.284], [8.154, 0.487, 7.17], [1.854, 2.555, 6.084], [9.408, 9.824, 11.261], [3.261, 4.641, 9.42], [5.966, 10.453, 11.242], [5.364, 4.083, 11.003], [9.471, 7.399, 7.242], [5.474, 3.578, 12.575], [7.084, 4.106, 6.085], [7.7, 5.704, 11.801], [10.345, 2.888, 10.729], [6.179, 2.136, 12.561], [4.972, 7.853, 12.559], [10.009, 3.853, 5.829], [5.543, 4.683, 8.232], [2.838, 6.768, 11.435], [9.913, 6.846, 11.224], [8.882, 5.775, 10.683], [6.505, 4.39, 13.619], [0.489, 9.776, 11.859], [2.164, 1.002, 8.222], [7.755, 5.452, 13.421], [2.068, 5.464, 8.645], [9.54, 4.281, 10.371], [3.709, 1.081, 10.289], [9.236, 4.855, 13.744], [8.352, 6.4, 7.875], [6.032, 5.204, 6.759], [10.206, 9.215, 9.016], [9.365, 3.31, 22.045], [1.859, 10.17, 21.426], [10.15, 1.789, 20.195], [5.071, 8.234, 16.142], [9.945, 6.706, 18.016], [7.111, 1.781, 17.648], [3.302, 8.57, 21.875], [7.467, 6.874, 18.454], [10.224, 5.091, 19.991], [9.027, 1.62, 17.289], [9.943, 8.654, 23.69], [5.825, 3.659, 20.613], [1.89, 1.575, 23.351], [3.07, 1.534, 21.688], [8.816, 8.53, 18.44], [3.31, 5.178, 16.027], [3.843, 1.984, 18.178], [4.119, 3.352, 21.841], [8.676, 1.391, 21.84], [0.615, 10.488, 19.721], [9.427, 0.02, 18.455], [6.8, 4.726, 22.585], [5.922, 10.428, 20.731], [9.826, 3.372, 17.976], [9.756, 7.004, 21.804], [7.202, 7.717, 23.616], [5.927, 6.59, 22.664], [4.74, 6.771, 18.234], [9.87, 10.145, 21.55], [1.494, 3.526, 21.551], [1.97, 8.622, 23.505], [6.913, 1.935, 21.015], [8.345, 2.237, 15.371], [0.616, 6.896, 23.265], [1.713, 6.786, 21.566], [2.181, 1.608, 19.749], [5.979, 7.382, 19.702], [5.018, 5.701, 20.817], [1.882, 5.001, 23.574], [3.575, 8.646, 17.938], [7.455, 4.999, 16.699], [3.79, 0.167, 17.281], [1.705, 0.011, 16.071], [7.562, 9.054, 19.999], [8.709, 5.214, 21.806], [4.63, 2.779, 16.316], [0.889, 3.359, 19.523], [2.366, 1.67, 15.401], [1.044, 6.832, 19.501], [3.013, 5.146, 21.866], [0.501, 3.358, 23.245], [2.19, 6.918, 17.83], [8.372, 8.513, 22.211], [9.885, 1.393, 23.533], [3.046, 3.466, 15.018], [0.034, 8.53, 19.699], [5.239, 9.25, 19.025], [7.369, 10.307, 22.209], [3.49, 5.21, 17.989], [9.906, 5.184, 23.586], [2.363, 5.09, 19.776], [5.386, 8.362, 21.428], [7.417, 6.842, 21.218], [2.918, 8.246, 19.906], [3.931, 6.737, 22.926], [4.297, 10.494, 22.113], [4.71, 1.442, 19.962], [1.594, 9.864, 17.993], [8.695, 5.126, 18.38], [4.849, 3.805, 18.823], [4.981, 0.098, 13.788], [0.677, 10.243, 23.139], [10.39, 2.931, 12.384], [7.692, 8.339, 12.436], [4.27, 8.746, 14.306], [2.288, 3.327, 17.915], [6.862, 7.105, 16.224], [7.468, 6.794, 14.24], [7.626, 4.487, 19.977], [6.616, 3.198, 16.104], [2.461, 8.826, 15.34], [1.14, 4.066, 14.534], [10.253, 0.553, 15.956], [6.13, 10.288, 16.775], [7.971, 8.829, 16.696], [1.454, 6.563, 15.67], [9.284, 0.93, 14.078], [5.409, 7.884, 8.396]]}, "structure_after_r2SCAN": {"cell_angstrom": [10.5, 10.5, 29.0], "elements": "O O Si Si Si O O O Si O O Si O O Si O Si O Si Si O O O O O Si O Si O O O O Si O Si Si O O Si O O O O Si O O O O O O Si O O Si O O O O O O Si O Si O Si Si O O O Si Si O O O O O O O Hf O O Hf O Hf O Hf Hf O Hf O Hf Hf O O Hf O O O Hf O O O O O O Hf O O Hf O O Hf O O Hf O Hf O Hf O Hf Hf Hf O Hf O Hf O O O Hf O O O O O O O O O Hf O O Hf O Na In O In O O In O O O Na O Na In Na", "tags": "1110001110011001101110100001111000000010001001111010111100111110101110002211112111212211122112112221222112211121111121111221221112121211221111121111111111111111", "positions_angstrom": [[4.088, 8.901, 10.139], [9.644, 1.574, 10.011], [1.139, 6.7, 11.295], [5.177, 0.056, 7.049], [10.236, 8.836, 7.435], [8.065, 0.122, 8.748], [4.021, 3.52, 13.076], [1.386, 0.077, 10.662], [6.257, 0.563, 12.66], [1.141, 4.42, 7.829], [4.697, 5.555, 5.869], [0.204, 4.328, 13.225], [7.706, 0.082, 13.152], [2.021, 5.082, 5.464], [1.091, 3.98, 6.262], [1.144, 8.271, 11.892], [4.203, 7.505, 11.073], [6.965, 6.523, 7.012], [9.363, 10.464, 9.758], [4.802, 4.945, 9.686], [1.179, 6.348, 9.623], [5.476, 10.496, 8.612], [8.126, 6.586, 9.437], [4.266, 1.364, 6.65], [8.49, 2.088, 7.02], [3.159, 6.142, 5.994], [2.283, 10.496, 5.679], [4.804, 10.374, 10.113], [1.042, 5.328, 12.259], [1.424, 2.652, 10.204], [5.023, 6.536, 9.994], [9.384, 10.019, 6.639], [2.674, 8.983, 6.192], [4.204, 9.258, 6.77], [2.622, 1.268, 6.662], [8.585, 3.684, 6.676], [8.774, 4.814, 7.856], [2.877, 6.382, 7.582], [2.169, 1.238, 9.862], [6.706, 0.15, 6.443], [2.934, 7.616, 5.31], [1.292, 8.655, 7.024], [0.532, -0.053, 13.244], [8.154, 0.487, 7.17], [1.854, 2.555, 6.084], [9.461, 9.827, 11.248], [3.243, 4.62, 9.399], [6.02, 10.399, 11.146], [5.406, 4.096, 10.899], [9.471, 7.399, 7.242], [5.477, 3.548, 12.447], [7.084, 4.106, 6.085], [7.676, 5.573, 11.678], [10.368, 2.876, 10.695], [6.248, 2.146, 12.345], [5.077, 7.832, 12.363], [10.009, 3.853, 5.829], [5.543, 4.683, 8.232], [2.86, 6.732, 11.383], [9.912, 6.799, 11.242], [8.898, 5.738, 10.648], [6.479, 4.347, 13.523], [0.548, 9.737, 11.813], [2.164, 1.002, 8.222], [7.724, 5.412, 13.308], [2.068, 5.464, 8.645], [9.596, 4.265, 10.304], [3.738, 1.093, 10.284], [9.222, 4.859, 13.632], [8.352, 6.4, 7.875], [6.032, 5.204, 6.759], [10.206, 9.215, 9.016], [9.536, 3.299, 21.558], [2.03, 10.16, 20.939], [10.284, 1.809, 19.621], [5.109, 8.33, 15.794], [10.162, 6.708, 17.499], [7.18, 1.77, 17.358], [3.472, 8.56, 21.387], [7.698, 6.853, 18.079], [10.408, 5.11, 19.515], [9.11, 1.656, 17.052], [10.114, 8.644, 23.202], [6.022, 3.647, 20.143], [2.061, 1.565, 22.864], [3.242, 1.524, 21.201], [8.992, 8.508, 17.965], [3.578, 5.2, 15.595], [3.988, 1.94, 17.763], [4.29, 3.342, 21.354], [8.847, 1.381, 21.353], [0.765, 10.47, 19.244], [9.53, -0.021, 18.072], [6.971, 4.716, 22.098], [6.099, 10.412, 20.254], [10.016, 3.424, 17.505], [9.927, 6.994, 21.316], [7.373, 7.707, 23.129], [6.098, 6.58, 22.177], [5.067, 6.719, 17.672], [10.041, 10.135, 21.062], [1.665, 3.516, 21.064], [2.142, 8.612, 23.018], [7.081, 1.924, 20.539], [8.404, 2.305, 15.127], [0.787, 6.886, 22.777], [1.884, 6.776, 21.079], [2.337, 1.63, 19.239], [6.156, 7.385, 19.25], [5.183, 5.701, 20.311], [2.053, 4.991, 23.087], [3.733, 8.69, 17.468], [7.549, 5.007, 16.33], [3.868, 0.17, 16.821], [1.709, -0.041, 15.57], [7.724, 9.031, 19.535], [8.88, 5.204, 21.318], [4.724, 2.659, 15.892], [1.068, 3.38, 19.008], [2.433, 1.553, 14.84], [1.229, 6.828, 19.018], [3.184, 5.136, 21.378], [0.672, 3.348, 22.758], [2.428, 6.915, 17.377], [8.543, 8.503, 21.724], [10.056, 1.383, 23.046], [3.072, 3.405, 14.82], [0.218, 8.505, 19.246], [5.414, 9.252, 18.541], [7.54, 10.297, 21.722], [3.724, 5.229, 17.544], [10.077, 5.174, 23.099], [2.536, 5.05, 19.273], [5.557, 8.352, 20.94], [7.583, 6.832, 20.745], [3.127, 8.211, 19.432], [4.102, 6.727, 22.439], [4.468, 10.484, 21.625], [4.856, 1.422, 19.522], [1.694, 9.831, 17.514], [8.894, 5.143, 17.908], [5.047, 3.777, 18.336], [5.093, 0.128, 13.652], [0.848, 10.233, 22.652], [10.358, 2.883, 12.354], [7.778, 8.375, 12.416], [4.284, 8.78, 13.999], [2.476, 3.328, 17.32], [6.803, 7.092, 15.997], [7.422, 6.799, 14.016], [7.82, 4.456, 19.495], [6.667, 3.22, 15.85], [2.455, 8.744, 14.9], [1.12, 4.07, 14.489], [10.314, 0.654, 15.693], [6.259, 10.343, 16.217], [8.04, 8.795, 16.279], [1.607, 6.543, 15.295], [9.381, 1.066, 13.844], [5.417, 7.916, 8.338]]}, "run_times": ["melt and quench of 2 cells with the learned potential PET-MAD, 64 runs (160 atoms): 1,886 to 6,805 s each on 4 vCPUs (AMD EPYC, Intel Xeon).", "r²SCAN relaxation, 128 runs (160 atoms): 115 to 591 s each on 16 vCPUs (AMD EPYC, Intel Xeon).", "HSE06 single point, 4 runs (160 atoms): 429 to 851 s each on 16 vCPUs (AMD EPYC, Intel Xeon)."]}